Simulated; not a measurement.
{"formula": "GdTeCl", "space_group": "P4/nmm", "property": "Bader charges", "method": {"name": "r²SCAN+rVV10, with Bader's analysis of the density", "program": "our DFT code", "known_error": "In our tests on over 100 crystals, our DFT code's and VASP's mean charges of an element differed by 0.01 e in the median, and by about 0.3 e at most, in perchlorates, where our DFT code's match a calculation with all the electrons."}, "notes": ["A Bader charge is not an oxidation state: in a salt it's usually smaller, and in an alloy it also counts how the atoms share the space.", "Our own script averages the atoms' charges, and gives any maximum of the density on a bond between two like atoms of a non-metal or metalloid to those atoms.", "The values leave out spin–orbit coupling.", "The remaining notes are on the crystal's structure and ground state.", "With spin–orbit coupling a gap in r²SCAN+rVV10 is usually too narrow, so it needn't be nearer the real one than the gap without.", "r²SCAN+rVV10 can choose the wrong magnetic order, or give one to a crystal that really has none."], "caution": "The crystal's structure or ground state is in some doubt; see the notes after the results.", "values": {"mean_charges_e": {"Gd": 1.87, "Te": -1.1, "Cl": -0.77}, "mean_basin_volumes_Å3": {"Gd": 17.4, "Te": 37.3, "Cl": 22.3}}, "structure": {"origin_choice": 2, "cell": {"a": 4.376, "c": 8.044}, "sites": [["Gd", "2c", 0.25, 0.25, 0.2386], ["Te", "2c", 0.25, 0.25, 0.635], ["Cl", "2a", 0.75, 0.25, 0]], "relaxed_in": "r²SCAN+rVV10", "starting_structure": "a calculated one from the Alexandria database"}, "ground_state": {"method": "r²SCAN+rVV10", "program": "our DFT code", "energy_above_hull_meV_per_atom": 0, "magnetic_order": "antiferromagnetic"}, "notes_on_the_results": {"notes": ["The remaining notes are on the crystal's structure and ground state.", "At its size, the gap in r²SCAN+rVV10 is typically 20 to 40% too narrow, by our tests, and can be under half the real one."]}, "run_times": {"this_property": ["Our DFT code, r²SCAN+rVV10 single point with Bader charges (12 atoms, 144 k-points, spin-polarised): 56 s on 16 vCPUs (Intel Xeon)."]}}